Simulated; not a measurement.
{"title": "Selective deposition: MoO₂Cl₂ [dichlorodioxomolybdenum] on a layer of the inhibitor SiMe₂(NMe₂)₂ [bis(dimethylamino)dimethylsilane] on amorphous MoO₃ with 4.1 OH per nm² (a model of molybdenum's native oxide)", "layer": {"each_molecule_binds_by": "SiMe₂(NMe₂)₂ + H* → SiC₄H₁₂N* + C₂H₇N", "molecules_in_the_full_cell": 3, "molecules_per_nm2": 2.0, "note": "The layer is taken as given here, whether or not it would form and last at a process's temperature."}, "notation": "A star marks what is bound to the surface, and an inhibitor's group is written as its formula in square brackets.", "series": [{"series": "Selective deposition: MoO₂Cl₂ [dichlorodioxomolybdenum] on a layer of SiMe₂(NMe₂)₂ [bis(dimethylamino)dimethylsilane] on each surface", "what_changes": "the surface"}, {"series": "Selective deposition: each precursor on a layer of SiMe₂(NMe₂)₂ [bis(dimethylamino)dimethylsilane] on amorphous MoO₃ with 4.1 OH per nm² (a model of molybdenum's native oxide)", "what_changes": "the precursor"}, {"series": "Selective deposition: MoO₂Cl₂ [dichlorodioxomolybdenum] on a layer of each inhibitor on amorphous MoO₃ with 4.1 OH per nm² (a model of molybdenum's native oxide)", "what_changes": "the inhibitor"}], "method": {"slab": "The slab is a free film of fixed area, which a learned potential quenched from the melt, gave three split water molecules on top, and annealed. r²SCAN+rVV10 then relaxed it, and found no lower form in three anneals of 2 ps from 600 K. Its lower part is held, and its back is bare. Learned potentials proposed the layer's packing. For this record DFT relaxed all but the 43 held atoms of the slab's 156 (Mo₂₄Si₃C₁₂H₃₉N₃O₇₅), in a periodic cell of 13.00 by 13.00 Å at 120° (1.46 nm²) that is 30 Å high. Those atoms and that height are the full layer's.", "dft": "Plane-wave PAW DFT, with a cutoff of 540 eV (around which the plane waves fade out), the Γ point alone, Gaussian smearing of 0.01 eV and a dipole correction. Each gas is one molecule in a box, at the same cutoff. Structures were converged on r²SCAN+rVV10's own forces, to 0.05 eV/Å, or at worst 0.1, unless a doubt says otherwise, by our optimiser, in which a learned potential only chooses the next point. Each energy is then a single point with a search for lower electronic states, magnetic ones included. The values in HSE06-D3(BJ), optB88-vdW and rev-vdW-DF2 are such single points on r²SCAN+rVV10's structures, and not those methods' own minima or saddles.", "search": "The structures were proposed by the potential PET-MAD (PET-MAD-S 1.6, learned from r²SCAN without spin), with D3(BJ) added. For binding, the whole precursor was dropped on the layer from up to 32 starts, and the lowest were briefly annealed with the layer. A reaction's own start counts as bound too, unless the potential's way in to it has a hump that would hinder it. A lower start behind such a hump is noted, or listed as a reaction if it binds by over 1.8 eV. Each search's energies count from the lowest, in DFT, of a few forms of the layer alone, among them any lower one that it had itself made. These reactions were searched, unless a note says otherwise: the sort that is fastest on the clean face and up to two others, at the roomiest places that the layer leaves, and the likeliest of a few sorts of attack on the inhibitor. For each, the precursor was lowered into the layer from up to 32 starts, held with its bonds half made, and annealed. The lowest structures were climbed to saddles, or scanned along those bonds. Where the top was low, the precursor was also drawn back out by stages, to look for a higher point on its way in. DFT then converged the best path's top and its products, but didn't follow the path between them. A saddle has a negative curvature in DFT along the reacting bonds, and may have soft unstable motions besides. Where none was reached, the top is a structure that springs held, without the springs' energy, which can lie above or below the true saddle. Where the way in has a top too, the values are for the one whose free energy at 500 K is estimated to be higher, and each rate takes whichever is higher by its own method and temperature. A second learned potential also annealed some of the best structures, and its structure is used where DFT found that clearly lower. A lower pose or path, or another reaction altogether, may exist.", "warnings": "The optimiser's points go through the program's interface for dynamics, which can warn of a trajectory's energy whenever the search jumps to an unrelated structure. A real change of electronic state at a given structure shows against its single point, and is then listed as a doubt.", "states": "All of these are r²SCAN+rVV10's, unless a key names another method. An atom's number is its place in the cell, and a bonded neighbour is any atom within about 1.3 times the sum of the covalent radii, which at a saddle can be a mere contact. Energies count from the surface before the step, with any arriving gas far away. A slab's gap and edges are those of the whole thin slab at its k-points, surface states and underside included, so they aren't the material's own. The dipole is the whole cell's, and is positive where its positive end is on top. The room above a site is the mean distance to the inhibitors' nearest heavy atom from points 1.5, 3 and 4.5 Å above it, each counted up to 6 Å. Positions are those of the precursor and the atoms that hold it, with the vacuum along +z.", "rates": "Rates are by transition-state theory, from each named method's energies on r²SCAN+rVV10's structures, with a value for each temperature. The spread is the range of the methods' logarithms. rev-vdW-DF2 and optB88-vdW are close kin, so their agreement shows little. Gases are ideal, with their translation, rigid rotation, symmetry number and spin. Calculated vibrations are r²SCAN+rVV10's harmonic ones, of the whole molecule and of the surface's light atoms that it engages. A small imaginary one counts as real, and any under 50 cm⁻¹ is raised to that. Vibrations from the clean face are r²SCAN+rVV10's harmonic ones for the same sort of state without the inhibitor, so they leave out any entropy that crowding takes. Estimated vibrations come from a rule of ours, which turns a gas's rigid motions into soft vibrations and is fitted to calculated ones, so their prefactors are only typical ones. On 919 calculated states, most of them outside that fit, it misses the free energy's thermal part by 12% on average (about 13-fold in a rate at 280 °C), and by far more with bulky ligands, so it's shifted to match a like calculated state where there is one. Every site is taken to cover 0.2 nm², to match the calculated one, to ignore its neighbours and to trap each molecule that strikes it while it's empty. Desorption follows from that by detailed balance. “At once” marks a constant over kT/h, about 10¹³ s⁻¹, where this theory fails and no spread is given. A reaction's rate is how fast an unreacted site is converted for good, if that were its only reaction. A product can fall back until its by-product leaves, or until a further step uses it up, which is assumed to take a second. Only the time that a site spends unreacted is counted, so a rate can exceed that step's. The rate includes the wait for a molecule, so it can't exceed the collisions, and methods that all reach that limit may still differ on the barrier. Tunnelling, other conformers and a weakly bound molecule's free gliding are left out, so the spread isn't the whole error. These are single steps on an ideal face, and not rates of growth."}, "known_errors": ["This method's transition states missed our check against measurements: r²SCAN+rVV10 put 18 of 19, mostly of small molecules on silicon and metals, lower against the gas than experiments do, and was off by 0.38 eV on average (76% of their mean size, or 3.7 decades in a rate at 250 °C), and rev-vdW-DF2 by 0.30 eV (59%). A second check judged r²SCAN+rVV10's mean errors by pass marks that we fixed beforehand. Its measurements are mostly of small molecules, and its desorptions mostly of weakly bound ones, near 200 K. The 55 free-energy barriers to desorption from metals were 22% off, mostly too high, which passes, but is no better than guessing one value for all (rev-vdW-DF2 was 30% off, mostly too low, and misses). Without Au and Ag r²SCAN+rVV10's error is 32%, which would miss. The 31 on bare oxides and graphite were 18% off, which passes (rev-vdW-DF2 was 29% off, and misses). The 20 prefactors of desorption were 1.5 decades off, mostly too high, which only just passes, but is no better than guessing one value for all. The 16 free-energy barriers to a first reaction on metals were 26% off, mostly too low, which misses (rev-vdW-DF2 was 26% off, mostly too low, and misses). The 14 free-energy barriers to a layer's decomposition on metals were 51% off, mostly too high, which misses, and is no better than guessing one value for all (rev-vdW-DF2 was 50% off, and misses). The worst was four times too high, in a perfect layer that left its fragments no free site, and 3 more layers gave no value. The 10 chances that a precursor reacts at a collision were 4.2 decades off, too high in 8, which misses, and is no better than guessing one value for all (rev-vdW-DF2 was 4.0 decades off, too high in 8, and misses). About half of those references are our estimates from the dose that saturates a face, whereas the calculation is for its best site. The 12 chances that H₂ or CH₄ reacts at a collision with a metal were 1.6 decades off, too high in 12, which passes (rev-vdW-DF2 was 1.0 decades off, too high in 10, and passes). The 43 full layers' densities were 27% off, which misses. On metals the outcome was right for 42 of 43 molecules that react on heating, and 18 of 27 that leave whole, which misses. Another 5 of its slowest cases hadn't ended. No rate was checked for a precursor of Mo, Ru or Hf, on a native oxide, or for any precursor on a layer.", "The layer is one packing in a small periodic cell, on an ideal slab, and a missing molecule repeats in every cell. A real layer has a range of gaps, and boundaries and dirt, and can spread aside to make room. A co-reactant can also change it, as by hydrolysing a silane's remaining ligands. So these numbers don't say whether a real film grows. No barrier in a layer has been checked against a measurement.", "Forty cases on layers were searched again, from another seed and with twice the effort. In r²SCAN+rVV10, 76 bound states moved by 0.06 eV on average (5% of the binding), and three were lower by 0.2 to 0.9 eV. 126 reactions' tops moved by 0.15 eV (13% of their mean distance from the gas's level): 12 were lower by 0.2 to 1.3 eV, and 14 higher by 0.2 to 1.0. So the fastest rate at 250 °C moved over a hundredfold on 17 of 75 faces. Both searches share their potentials and their rules for sites, and can miss the same path.", "Outside the rates, energies are electronic ones, extrapolated to no smearing, with no zero-point, thermal or entropy terms and no spin–orbit coupling. They hold for this slab and coverage, and the slab's size wasn't varied for this case.", "These are calculated steps on ideal slabs, and no forecast of whether or where a film grows, even where the methods agree. A rule that we built on such steps called 22 of 50 published cases of selective deposition rightly (44%), where always saying “no selectivity” gets 25."], "doubts": ["This is one patch of 1.5 nm² of one glass, whose sites differ from each other and from other patches'. It has a hollow about 5 Å deep. All of its Mo is Mo(VI), where a real native oxide has lower oxides and the metal beneath it, which can take or give electrons."], "on_the_full_layer": {"doubts": ["Some of these results are doubtful; see the notes after them."], "the_layer_alone": {"room_above_the_roomiest_site_Å": 3.7, "gap_eV": {"r²SCAN+rVV10": 0.39, "HSE06-D3(BJ)": 1.11}, "band_edges_from_the_vacuum_eV": {"r²SCAN+rVV10": {"highest_filled": -5.06, "lowest_empty": -4.67}, "HSE06-D3(BJ)": {"highest_filled": -5.66, "lowest_empty": -4.55}}, "dipole_e_Å": 1.36}, "binding": {"value": {"quantity": "adsorption energy of the whole precursor, which is negative where it binds", "eV": {"r²SCAN+rVV10": -0.77, "HSE06-D3(BJ)": -0.76, "optB88-vdW": -0.75, "rev-vdW-DF2": -0.61}, "agreement": "The slab's 4 methods with dispersion agree on the sign, and span 0.16 eV, or 21% of r²SCAN+rVV10's value."}, "held_by": "bonding of its Mo to an inhibitor's N", "shortest_distances_Å": {"its Mo to an inhibitor's N": 2.38}, "height_of_its_Mo_above_the_undisturbed_layer's_highest_heavy_atom_Å": 1.0, "bader_charge_of_the_bound_molecule_e": -0.19, "notes": ["HSE06-D3(BJ)'s values are less sure, since the program warned of the bound precursor and the layer alone (dispersion reference change)."]}, "reactions": [{"sort": "exchange of its Cl with the face's O–H", "equation": "O–H* + MoO₂Cl₂ → O–MoO₂Cl* + HCl"}, {"sort": "an attack across the Si–O bond that anchors the inhibitor", "equation": "O–[C₄H₁₂NSi]* + MoO₂Cl₂ → O–MoOCl₂(O[C₄H₁₂NSi])*", "outcome": "DFT converged a saddle, which in the learned potential leads from the whole precursor to the products. On the way in between the inhibitors, the potential found no hump that lay above both its own top of the reaction and a level 1.1 eV under the gas.", "values": [{"quantity": "energy of the saddle, from the layer and the gas apart", "eV": {"r²SCAN+rVV10": 0.83, "HSE06-D3(BJ)": 1.1, "optB88-vdW": 0.77, "rev-vdW-DF2": 0.97}, "agreement": "The slab's 4 methods with dispersion agree on the sign, and span 0.33 eV, or 40% of r²SCAN+rVV10's value."}, {"quantity": "barrier, from the bound precursor to the saddle", "eV": {"r²SCAN+rVV10": 1.6, "HSE06-D3(BJ)": 1.86, "optB88-vdW": 1.52, "rev-vdW-DF2": 1.59}, "agreement": "The slab's 4 methods with dispersion span 0.34 eV, or 21% of r²SCAN+rVV10's value."}, {"quantity": "reaction energy with all the products on the surface, from the layer and the gas apart", "eV": {"r²SCAN+rVV10": -0.55, "HSE06-D3(BJ)": -0.46, "optB88-vdW": -0.6, "rev-vdW-DF2": -0.41}, "agreement": "The slab's 4 methods with dispersion agree on the sign, and span 0.19 eV, or 35% of r²SCAN+rVV10's value."}], "notes": ["HSE06-D3(BJ)'s values are less sure, since the program warned of the reaction's top, the products on the surface and the layer alone (dispersion reference change)."], "states": [{"state": "the reaction's top", "energy_eV": 0.83, "lengths_Å": {"Si139–O158": 1.97, "Mo157–O23": 2.18, "Si139–O23": 1.89}, "height_of_its_Mo_above_the_undisturbed_layer's_highest_heavy_atom_Å": -0.1, "bonded_neighbours_Å": {"O23": "Si139 1.89, Mo13 1.93, Mo157 2.18", "Si139": "N149 1.73, C140 1.88, C144 1.90, O23 1.89, O158 1.97", "Mo157": "O159 1.67, O158 1.76, O23 2.18, Cl160 2.27, Cl161 2.29", "O158": "Mo157 1.76, Si139 1.97"}, "bader_charges_e": {"O23": -1.29, "Si139": 3.08, "Mo157": 2.53, "O158": -1.02}, "gap_eV": {"r²SCAN+rVV10": 0.31, "HSE06-D3(BJ)": 0.82}, "dipole_e_Å": 1.11}, {"state": "the products on the surface", "energy_eV": -0.55, "lengths_Å": {"Si139–O158": 1.7, "Mo157–O23": 1.94, "Si139–O23": 3.71}, "height_of_its_Mo_above_the_undisturbed_layer's_highest_heavy_atom_Å": -0.1, "bonded_neighbours_Å": {"O23": "Mo13 1.87, Mo157 1.94", "Si139": "N149 1.70, O158 1.70, C144 1.85, C140 1.85", "Mo157": "O159 1.66, O158 1.83, O23 1.94, Cl161 2.31, Cl160 2.33", "O158": "Si139 1.70, Mo157 1.83"}, "bader_charges_e": {"O23": -1.05, "Si139": 3.1, "Mo157": 2.59, "O158": -1.26}, "gap_eV": {"r²SCAN+rVV10": 0.24, "HSE06-D3(BJ)": 1.0}, "dipole_e_Å": 0.82}]}], "not_searched": ["The clean face's reaction O–H* + MoO₂Cl₂ → O–MoOCl₂(OH)* wasn't searched here.", "The clean face's reaction MoO₂Cl₂ → MoO₂Cl* + Cl* wasn't searched here."], "rates": {"celsius": [250, 400, 550], "gas_pressure_Pa": 10, "log10_collisions_with_a_site_per_second": [4.2, 4.2, 4.1], "the_whole_molecule": {"vibrations": "estimated", "entropy_of_adsorption_J_per_mol_K_at_400_C_and_1_bar": -195, "desorption": {"log10_prefactor_per_second_at_400_C": 18.1, "arrhenius_activation_energy_eV_at_400_C": {"r²SCAN+rVV10": 0.74, "optB88-vdW": 0.72, "HSE06-D3(BJ)": 0.73}, "log10_rate_constant_per_second": {"r²SCAN+rVV10": [11.0, 12.6, "at once"], "rev-vdW-DF2": [12.5, "at once", "at once"], "optB88-vdW": [11.1, 12.7, "at once"], "HSE06-D3(BJ)": [11.1, 12.7, "at once"], "spread": [1.5, null, null]}}, "log10_share_of_sites_taken_if_it_did_not_react": {"r²SCAN+rVV10": [-6.8, -8.5, -9.5], "rev-vdW-DF2": [-8.3, -9.6, -10.4], "optB88-vdW": [-6.9, -8.5, -9.6], "HSE06-D3(BJ)": [-6.9, -8.5, -9.5], "spread": [1.5, 1.1, 0.9]}}, "reactions": [{"equation": "O–H* + MoO₂Cl₂ → O–MoO₂Cl* + HCl"}, {"equation": "O–[C₄H₁₂NSi]* + MoO₂Cl₂ → O–MoOCl₂(O[C₄H₁₂NSi])*, where the inhibitor's group is in square brackets", "note": "By r²SCAN+rVV10 at 400 °C its product mostly falls back, so its rate rests on the assumed further step, and would be higher if that is quicker.", "vibrations": "estimated", "over_its_transition_state_from_the_bound_molecule": {"log10_prefactor_per_second_at_400_C": 13.2, "log10_rate_constant_per_second": {"r²SCAN+rVV10": [-2.7, 0.8, 3.1], "rev-vdW-DF2": [-2.6, 0.9, 3.2], "optB88-vdW": [-2.0, 1.4, 3.6], "HSE06-D3(BJ)": [-5.2, -1.1, 1.5], "spread": [3.2, 2.5, 2.1]}}, "log10_rate_per_site_per_second_if_it_were_the_only_reaction": {"r²SCAN+rVV10": [-9.6, -10.0, -10.8], "rev-vdW-DF2": [-10.9, -11.1, -11.6], "optB88-vdW": [-9.0, -9.7, -10.5], "HSE06-D3(BJ)": [-12.1, -10.8, -11.4], "spread": [3.1, 1.4, 1.1]}}]}, "notes_on_the_results": {"doubts": ["D3's coefficients for Mo switch near these structures, by a step of about 0.17 eV for each such atom, so HSE06-D3(BJ)'s values are less sure."]}}, "on_the_layer_with_one_molecule_missing": {"doubts": ["Some of these results are doubtful; see the notes after them."], "the_layer_alone": {"room_above_the_roomiest_site_Å": 4.4, "gap_eV": {"r²SCAN+rVV10": 0.34, "HSE06-D3(BJ)": 1.14}, "band_edges_from_the_vacuum_eV": {"r²SCAN+rVV10": {"highest_filled": -5.49, "lowest_empty": -5.15}, "HSE06-D3(BJ)": {"highest_filled": -6.14, "lowest_empty": -5.0}}, "dipole_e_Å": 1.08}, "binding": {"value": {"quantity": "adsorption energy of the whole precursor, which is negative where it binds", "eV": {"r²SCAN+rVV10": -0.76, "HSE06-D3(BJ)": -0.83, "optB88-vdW": -0.84, "rev-vdW-DF2": -0.57}, "agreement": "The slab's 4 methods with dispersion agree on the sign, and span 0.27 eV, or 36% of r²SCAN+rVV10's value."}, "held_by": "no bond or hydrogen bond, going by distances", "shortest_distances_Å": {"its Mo to the face's O": 2.57}, "height_of_its_Mo_above_the_undisturbed_layer's_highest_heavy_atom_Å": -2.1, "bader_charge_of_the_bound_molecule_e": -0.01, "notes": ["HSE06-D3(BJ)'s values are less sure, since the program warned of the bound precursor and the layer alone (dispersion reference change)."]}, "reactions": [{"sort": "exchange of its Cl with the face's O–H", "equation": "O–H* + MoO₂Cl₂ → O–MoO₂Cl* + HCl"}, {"sort": "an attack across the Si–O bond that anchors the inhibitor", "equation": "O–[C₄H₁₂NSi]* + MoO₂Cl₂ → O–MoO₂Cl* + [C₄H₁₂NSi]Cl", "outcome": "DFT converged a saddle, which in the learned potential leads from the whole precursor to the products. On the way in between the inhibitors, the potential found no hump that lay above both its own top of the reaction and a level 1.1 eV under the gas.", "values": [{"quantity": "energy of the saddle, from the layer and the gas apart", "eV": {"r²SCAN+rVV10": 0.67, "HSE06-D3(BJ)": 0.79, "optB88-vdW": 0.66, "rev-vdW-DF2": 0.85}, "agreement": "The slab's 4 methods with dispersion agree on the sign, and span 0.19 eV, or 28% of r²SCAN+rVV10's value."}, {"quantity": "barrier, from the bound precursor to the saddle", "eV": {"r²SCAN+rVV10": 1.43, "HSE06-D3(BJ)": 1.63, "optB88-vdW": 1.5, "rev-vdW-DF2": 1.42}, "agreement": "The slab's 4 methods with dispersion span 0.21 eV, or 15% of r²SCAN+rVV10's value."}, {"quantity": "reaction energy with all the products on the surface, from the layer and the gas apart", "eV": {"r²SCAN+rVV10": -0.23, "HSE06-D3(BJ)": -0.05, "optB88-vdW": -0.24, "rev-vdW-DF2": -0.01}, "agreement": "The slab's 4 methods with dispersion agree on the sign, and span 0.23 eV, or 100% of r²SCAN+rVV10's value."}, {"quantity": "reaction energy with its last product in the gas, from the layer and the gas apart", "eV": {"r²SCAN+rVV10": 0.69, "HSE06-D3(BJ)": 0.82, "optB88-vdW": 0.75, "rev-vdW-DF2": 0.66}, "agreement": "The slab's 4 methods with dispersion agree on the sign, and span 0.16 eV, or 23% of r²SCAN+rVV10's value."}], "notes": ["HSE06-D3(BJ)'s values are less sure, since the program warned of the reaction's top, the products on the surface, the surface without what leaves and the layer alone (dispersion reference change)."], "states": [{"state": "the reaction's top", "energy_eV": 0.67, "lengths_Å": {"Si122–Cl143": 2.39, "Mo140–O97": 2.2, "Si122–O97": 1.97, "Mo140–Cl143": 2.65}, "height_of_its_Mo_above_the_undisturbed_layer's_highest_heavy_atom_Å": -0.7, "bonded_neighbours_Å": {"O97": "Mo73 1.88, Mo140 2.20, Si122 1.97", "Si122": "N132 1.79, C123 1.87, C127 1.88, O97 1.97, Cl143 2.39", "Mo140": "O142 1.68, O141 1.69, O97 2.20, Cl144 2.27, Cl143 2.65, N132 2.41", "Cl143": "Si122 2.39, Mo140 2.65"}, "bader_charges_e": {"O97": -1.22, "Si122": 2.97, "Mo140": 2.55, "Cl143": -0.69}, "gap_eV": {"r²SCAN+rVV10": 0.28, "HSE06-D3(BJ)": 1.08}, "dipole_e_Å": 0.77}, {"state": "the products on the surface", "energy_eV": -0.23, "lengths_Å": {"Si122–Cl143": 2.12, "Mo140–O97": 1.99, "Si122–O97": 3.35, "Mo140–Cl143": 2.99}, "height_of_its_Mo_above_the_undisturbed_layer's_highest_heavy_atom_Å": -0.9, "bonded_neighbours_Å": {"O97": "Mo73 1.82, Mo140 1.99", "Si122": "N132 1.79, C127 1.84, C123 1.84, Cl143 2.12", "Mo140": "O142 1.68, O141 1.69, O97 1.99, Cl144 2.31, N132 2.49", "Cl143": "Si122 2.12"}, "bader_charges_e": {"O97": -1.03, "Si122": 2.99, "Mo140": 2.58, "Cl143": -0.77}, "gap_eV": {"r²SCAN+rVV10": 0.25, "HSE06-D3(BJ)": 1.04}, "dipole_e_Å": 0.78}, {"state": "the surface without what leaves", "energy_eV": 0.69, "lengths_Å": {"Mo140–O97": 1.88}, "height_of_its_Mo_above_the_undisturbed_layer's_highest_heavy_atom_Å": -1.5, "bonded_neighbours_Å": {"O97": "Mo140 1.88, Mo73 1.88", "Mo140": "O142 1.68, O141 1.68, O97 1.88, Cl144 2.25"}, "bader_charges_e": {"O97": -1.06, "Mo140": 2.57}, "gap_eV": {"r²SCAN+rVV10": 0.14, "HSE06-D3(BJ)": 0.86}, "dipole_e_Å": 0.56}]}], "not_searched": ["The clean face's reaction O–H* + MoO₂Cl₂ → O–MoOCl₂(OH)* wasn't searched here.", "The clean face's reaction MoO₂Cl₂ → MoO₂Cl* + Cl* wasn't searched here."], "rates": {"celsius": [250, 400, 550], "gas_pressure_Pa": 10, "log10_collisions_with_a_site_per_second": [4.2, 4.2, 4.1], "the_whole_molecule": {"vibrations": "estimated", "entropy_of_adsorption_J_per_mol_K_at_400_C_and_1_bar": -163, "desorption": {"log10_prefactor_per_second_at_400_C": 16.4, "arrhenius_activation_energy_eV_at_400_C": {"r²SCAN+rVV10": 0.61, "optB88-vdW": 0.7, "HSE06-D3(BJ)": 0.69}, "log10_rate_constant_per_second": {"r²SCAN+rVV10": [10.5, 11.8, 12.7], "rev-vdW-DF2": [12.3, "at once", "at once"], "optB88-vdW": [9.7, 11.2, 12.1], "HSE06-D3(BJ)": [9.8, 11.3, 12.2], "spread": [2.6, null, null]}}, "log10_share_of_sites_taken_if_it_did_not_react": {"r²SCAN+rVV10": [-6.3, -7.7, -8.5], "rev-vdW-DF2": [-8.1, -9.1, -9.7], "optB88-vdW": [-5.5, -7.0, -8.0], "HSE06-D3(BJ)": [-5.5, -7.1, -8.1], "spread": [2.6, 2.1, 1.7]}}, "reactions": [{"equation": "O–H* + MoO₂Cl₂ → O–MoO₂Cl* + HCl"}, {"equation": "O–[C₄H₁₂NSi]* + MoO₂Cl₂ → O–MoO₂Cl* + [C₄H₁₂NSi]Cl, where the inhibitor's group is in square brackets", "vibrations": "estimated", "over_its_transition_state_from_the_bound_molecule": {"log10_prefactor_per_second_at_400_C": 12.0, "log10_rate_constant_per_second": {"r²SCAN+rVV10": [-0.9, 2.0, 3.8], "rev-vdW-DF2": [-0.9, 2.0, 3.8], "optB88-vdW": [-1.6, 1.4, 3.4], "HSE06-D3(BJ)": [-2.8, 0.5, 2.6], "spread": [1.9, 1.5, 1.2]}}, "log10_rate_per_site_per_second_if_it_were_the_only_reaction": {"r²SCAN+rVV10": [-7.2, -5.7, -4.7], "rev-vdW-DF2": [-9.0, -7.1, -5.9], "optB88-vdW": [-7.1, -5.6, -4.7], "HSE06-D3(BJ)": [-8.4, -6.6, -5.5], "spread": [1.9, 1.5, 1.2]}}]}, "notes_on_the_results": {"doubts": ["D3's coefficients for Mo switch near these structures, by a step of about 0.17 eV for each such atom, so HSE06-D3(BJ)'s values are less sure."]}}, "run_times": ["annealing of the layer with the learned potential PET-MAD and D3(BJ), 2 runs (139 to 156 atoms): 552 to 810 s each on 16 vCPUs (AMD EPYC).", "search for the precursor's poses on the layer with the learned potential PET-MAD and D3(BJ), 2 runs (144 to 161 atoms): 910 to 1,008 s each on 16 vCPUs (AMD EPYC).", "search for the precursor's reaction in the layer with the learned potential PET-MAD and D3(BJ), 4 runs (144 to 161 atoms): 2,644 to 4,268 s each on 16 vCPUs (AMD EPYC).", "r²SCAN+rVV10 relaxation of a molecule in the DFT code, with the learned potential PET-MAD choosing the steps, 3 runs (2 to 19 atoms): 15 to 32 s each on 8 vCPUs (AMD EPYC).", "r²SCAN+rVV10 single point of a molecule in the DFT code, with a search for lower electronic states, 3 runs (2 to 19 atoms): 16 to 40 s each on 8 vCPUs (AMD EPYC).", "r²SCAN+rVV10 relaxation, with the learned potential PET-MAD choosing the steps, 22 runs (125 to 161 atoms): 94 to 1,112 s each on 16 vCPUs (AMD EPYC, Intel Xeon).", "anneals by molecular dynamics, and relaxations with a learned potential, and not DFT, 7 runs (144 to 161 atoms): 104 to 161 s each on one shared H100.", "r²SCAN+rVV10 single point, with a search for lower electronic states, 15 runs (125 to 161 atoms): 214 to 759 s each on 16 vCPUs (AMD EPYC, Intel Xeon).", "r²SCAN+rVV10 search for a saddle in the DFT code, with the learned potential PET-MAD choosing the steps, 6 runs (144 to 161 atoms): 186 to 1,241 s each on 16 vCPUs (AMD EPYC, Intel Xeon).", "rev-vdW-DF2 single point, with a search for lower electronic states, 2 runs (139 to 156 atoms): 124 to 137 s each on 16 vCPUs (Intel Xeon).", "optB88-vdW single point, with a search for lower electronic states, 2 runs (139 to 156 atoms): 118 to 123 s each on 16 vCPUs (Intel Xeon).", "HSE06-D3(BJ) single point, with a search for lower electronic states, 2 runs (139 to 156 atoms): 620 to 697 s each on 16 vCPUs (AMD EPYC, Intel Xeon).", "rev-vdW-DF2 single point of a molecule in the DFT code, with a search for lower electronic states, 3 runs (2 to 19 atoms): 15 to 123 s each on 8 vCPUs (AMD EPYC, Intel Xeon).", "optB88-vdW single point of a molecule in the DFT code, with a search for lower electronic states, 3 runs (2 to 19 atoms): 11 to 141 s each on 8 vCPUs (AMD EPYC, Intel Xeon).", "HSE06-D3(BJ) single point of a molecule in the DFT code, with a search for lower electronic states, 3 runs (2 to 19 atoms): 14 to 167 s each on 8 vCPUs (AMD EPYC, Intel Xeon).", "rev-vdW-DF2 single points on 6 structures in the DFT code, with a search for lower electronic states (161 atoms): 1,149 s on 16 vCPUs (Intel Xeon).", "optB88-vdW single points on 6 structures in the DFT code, with a search for lower electronic states (161 atoms): 1,835 s on 16 vCPUs (Intel Xeon).", "HSE06-D3(BJ) single points on 6 structures in the DFT code, with a search for lower electronic states (161 atoms): 4,504 s on 16 vCPUs (Intel Xeon).", "rev-vdW-DF2 single points on 7 structures in the DFT code, with a search for lower electronic states (144 atoms): 1,075 s on 16 vCPUs (Intel Xeon).", "optB88-vdW single points on 7 structures in the DFT code, with a search for lower electronic states (144 atoms): 708 s on 16 vCPUs (AMD EPYC).", "HSE06-D3(BJ) single points on 7 structures in the DFT code, with a search for lower electronic states (144 atoms): 3,289 s on 16 vCPUs (AMD EPYC).", "r²SCAN+rVV10 force constants by finite differences in the DFT code, 2 runs (139 to 144 atoms): 325 to 756 s each on 16 vCPUs (AMD EPYC).", "r²SCAN+rVV10 force constants by finite differences in the DFT code (5 atoms): 143 s on 8 vCPUs (AMD EPYC)."]}